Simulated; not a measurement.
{"material": "amorphous P₂Si₂O₉ on GaN", "family": "amorphous insulators on GaN and silicon carbide", "design": {"channel": "GaN", "host": "P", "guest": "Si", "share": 0.5, "nitrogen": 0}, "what": "one cell of amorphous P₂Si₂O₉", "formula": "O81P18Si18", "method": "Quenched from the melt with the learned potential PET-MAD, which also gave the vibrations, and relaxed with its cell in r²SCAN (our DFT code). The gap with vibrations is from one snapshot, so its difference from the gap at rest is noisy. A gap is at Γ. It passes over one filled level for every 20 anions, and up to as many empty ones that are spread over fewer than ten atoms. The optical permittivity is from r²SCAN in VASP.", "check_against_measurements": {"summary": "Barriers for holes were compared with 18 photoemission values from three groups, mostly of simple oxides on GaN. A change of insulator within one group's values was 0.63 eV off, against 1.03 eV for predicting no change, but among the metal oxides alone it was hardly better than predicting no change. Barriers for electrons failed the same check (1.6 eV off, no better than no change), and oxynitrides, the interface's own dipole and the other properties are unchecked.", "properties": {"barrier for holes": {"bar": "missed, with an error in a change of 0.63 eV, where 0.5 was allowed and predicting no change gives 1.03", "least_change_taken_as_resolved": "0.65 eV"}}, "failed": {"barrier for electrons": "an error in a change of 1.63 eV, against a bar of 0.50 and 1.60 for predicting no change"}}, "known_limit": "Against 12 measured cases on GaN and SiC, ten of this method's conduction edges were within about 0.8 eV, as often high as low. MgO's was about 3 eV too low, and that of an oxide of Al and Ti 1.5 eV too high. So a change in the barrier for electrons between insulators was no better than predicting none.", "caveats": ["By our own rule, a cell is partly crystallised if its cations' strongest Bragg peak is over half a perfect crystal's. Glassy ones have 0.15 to 0.4 of it, and some lie between.", "The hybrid's gaps of these glasses can miss those of real films by about 2 eV either way. Silica's is 9.9 eV against a measured 8.9 (Afanas'ev and Stesmans, 2000), and MgO's barriers on GaN are 2.3 eV for holes and 0.1 for electrons, against a measured 1.2 and 2.8 (Supardan and colleagues, 2019)."], "quench_ps": 13.8, "partly_crystallised": false, "density_g_cm3": 1.865, "optical_permittivity_zz": 1.922, "gap_ev": {"r2scan": 5.113, "hse06": 6.215, "dielectric_dependent_pbe0": 9.853, "dielectric_dependent_pbe0_with_vibrations": 9.462}, "cations": {"P": {"anions_around": 4.0, "median_bond_angstrom": 1.573}, "Si": {"anions_around": 4.0, "median_bond_angstrom": 1.618}}, "largest_force_left_ev_angstrom": 0.033, "structure_from_learned_potential": {"lattice_angstrom": [[12.809, 0.0, 0.0], [0.0, 12.809, 0.0], [0.0, 0.0, 12.809]], "sites_fractional": [["O", 0.8662, 0.0434, 0.7198], ["O", 0.4318, 0.5879, 0.5899], ["O", 0.5858, 0.8564, 0.6504], ["O", 0.5502, 0.3045, 0.4076], ["Si", 0.8214, 0.8674, 0.9722], ["Si", 0.3908, 0.0811, 0.8362], ["P", 0.7804, 0.7408, 0.325], ["Si", 0.42, 0.6772, 0.3384], ["O", 0.9497, 0.5749, 0.2343], ["O", 0.6508, 0.7175, 0.7837], ["O", 0.8833, 0.9125, 0.8699], ["Si", 0.2027, 0.0242, 0.9261], ["O", 0.5267, 0.8913, 0.266], ["O", 0.8755, 0.76, 0.0101], ["P", 0.8113, 0.259, 0.9615], ["Si", 0.6899, 0.2085, 0.1447], ["P", 0.2434, 0.7844, 0.6061], ["O", 0.2172, 0.4609, 0.7809], ["O", 0.7175, 0.718, 0.5814], ["P", 0.5806, 0.952, 0.5756], ["O", 0.1413, 0.4019, 0.3919], ["P", 0.7891, 0.6341, 0.5256], ["O", 0.0976, 0.0722, 0.9735], ["P", 0.4157, 0.362, 0.9183], ["O", 0.2013, 0.1419, 0.401], ["O", 0.4556, 0.2968, 0.0146], ["P", 0.2459, 0.4075, 0.4327], ["O", 0.7287, 0.6401, 0.9622], ["O", 0.3319, 0.4658, 0.1459], ["O", 0.4271, 0.1443, 0.7273], ["O", 0.3337, 0.6402, 0.4237], ["O", 0.8915, 0.785, 0.3603], ["O", 0.7489, 0.2889, 0.0661], ["P", 0.0469, 0.897, 0.6111], ["O", 0.3476, 0.7862, 0.9095], ["O", 0.2915, 0.3411, 0.9241], ["O", 0.3935, 0.9582, 0.8074], ["O", 0.4634, 0.0007, 0.6021], ["O", 0.6529, 0.457, 0.3331], ["Si", 0.2945, 0.048, 0.1333], ["Si", 0.6529, 0.7277, 0.9105], ["Si", 0.4747, 0.1736, 0.0379], ["O", 0.1013, 0.3784, 0.9217], ["O", 0.0966, 0.9981, 0.6046], ["O", 0.5515, 0.9083, 0.4679], ["O", 0.0658, 0.249, 0.0763], ["O", 0.2922, 0.8448, 0.5235], ["O", 0.2273, 0.5164, 0.974], ["Si", 0.401, 0.4614, 0.25], ["O", 0.661, 0.0306, 0.5867], ["Si", 0.023, 0.3529, 0.02], ["P", 0.5983, 0.3631, 0.3039], ["O", 0.3374, 0.9641, 0.2166], ["O", 0.7016, 0.8419, 0.9395], ["O", 0.2713, 0.1122, 0.8622], ["O", 0.0186, 0.444, 0.1042], ["O", 0.973, 0.8736, 0.7069], ["O", 0.0716, 0.6337, 0.0846], ["Si", 0.4248, 0.7482, 0.0009], ["P", 0.9889, 0.5651, 0.1265], ["O", 0.4642, 0.3376, 0.8192], ["Si", 0.4159, 0.8654, 0.2085], ["O", 0.3704, 0.6483, 0.0555], ["Si", 0.8587, 0.0712, 0.0924], ["O", 0.5782, 0.107, 0.3801], ["O", 0.366, 0.7649, 0.2664], ["O", 0.896, 0.6371, 0.8554], ["O", 0.7054, 0.8309, 0.3654], ["Si", 0.307, 0.8649, 0.8226], ["O", 0.1964, 0.9211, 0.8525], ["O", 0.1826, 0.1001, 0.1607], ["O", 0.7654, 0.7167, 0.2159], ["Si", 0.3363, 0.5305, 0.0369], ["P", 0.8725, 0.9353, 0.7507], ["O", 0.3838, 0.1361, 0.1164], ["O", 0.7822, 0.5294, 0.5652], ["P", 0.3322, 0.5944, 0.537], ["O", 0.2442, 0.6611, 0.5931], ["O", 0.8553, 0.1456, 0.9881], ["O", 0.9098, 0.331, 0.9658], ["O", 0.7716, 0.1169, 0.1727], ["O", 0.4493, 0.5739, 0.273], ["Si", 0.6873, 0.7839, 0.6854], ["P", 0.206, 0.4291, 0.8888], ["O", 0.9755, 0.0758, 0.1397], ["P", 0.2883, 0.1869, 0.4552], ["P", 0.9707, 0.7548, 0.4512], ["P", 0.4306, 0.1151, 0.6135], ["O", 0.2935, 0.7985, 0.7165], ["O", 0.5863, 0.1596, 0.0928], ["O", 0.6591, 0.2738, 0.2495], ["O", 0.3369, 0.4191, 0.3514], ["P", 0.5158, 0.1895, 0.4247], ["O", 0.8855, 0.5688, 0.0466], ["O", 0.2776, 0.9881, 0.0226], ["Si", 0.579, 0.8378, 0.3669], ["O", 0.7827, 0.8609, 0.7124], ["O", 0.1225, 0.7993, 0.6267], ["O", 0.5268, 0.7245, 0.386], ["O", 0.5042, 0.1896, 0.5523], ["O", 0.4394, 0.8383, 0.0877], ["P", 0.8538, 0.6476, 0.9606], ["O", 0.396, 0.1817, 0.3909], ["O", 0.0706, 0.7124, 0.4212], ["O", 0.829, 0.9536, 0.0621], ["O", 0.426, 0.4765, 0.9613], ["O", 0.2703, 0.4874, 0.5226], ["O", 0.321, 0.127, 0.5631], ["O", 0.7481, 0.2645, 0.8681], ["Si", 0.0801, 0.1257, 0.0897], ["O", 0.2841, 0.3026, 0.4949], ["O", 0.9031, 0.6857, 0.5297], ["O", 0.7595, 0.6481, 0.4052], ["O", 0.9777, 0.8642, 0.5125], ["O", 0.4963, 0.3765, 0.2357], ["O", 0.5364, 0.7161, 0.9538], ["O", 0.4702, 0.1105, 0.9278]]}, "structure_after_r2scan": {"lattice_angstrom": [[12.387, 0.448, -0.322], [0.448, 13.087, 0.019], [-0.322, 0.019, 12.984]], "sites_fractional": [["O", 0.8497, 0.0303, 0.7269], ["O", 0.4322, 0.5355, 0.5475], ["O", 0.5872, 0.846, 0.6422], ["O", 0.5609, 0.3013, 0.4211], ["Si", 0.8226, 0.8784, 0.9705], ["Si", 0.4163, 0.078, 0.8347], ["P", 0.7789, 0.7158, 0.3374], ["Si", 0.4107, 0.6745, 0.3323], ["O", 0.9434, 0.5539, 0.2787], ["O", 0.6625, 0.7131, 0.7833], ["O", 0.8943, 0.8984, 0.8708], ["Si", 0.2157, 0.0346, 0.901], ["O", 0.5256, 0.8745, 0.2623], ["O", 0.8827, 0.7837, 0.0363], ["P", 0.778, 0.2926, 0.9694], ["Si", 0.6907, 0.2281, 0.1546], ["P", 0.2624, 0.7846, 0.6004], ["O", 0.1503, 0.492, 0.7854], ["O", 0.7302, 0.7032, 0.5879], ["P", 0.5814, 0.9381, 0.5647], ["O", 0.1156, 0.3946, 0.3844], ["P", 0.8019, 0.6143, 0.5362], ["O", 0.1053, 0.0892, 0.9397], ["P", 0.3723, 0.3525, 0.9086], ["O", 0.204, 0.1597, 0.4162], ["O", 0.4076, 0.2831, 0.0051], ["P", 0.2234, 0.4175, 0.418], ["O", 0.7664, 0.6513, 0.9611], ["O", 0.3345, 0.4694, 0.1316], ["O", 0.4656, 0.1324, 0.7317], ["O", 0.3218, 0.6503, 0.415], ["O", 0.8953, 0.7542, 0.3692], ["O", 0.7385, 0.3146, 0.083], ["P", 0.0465, 0.8865, 0.6092], ["O", 0.3616, 0.7864, 0.8977], ["O", 0.2439, 0.3619, 0.9173], ["O", 0.4214, 0.956, 0.8099], ["O", 0.4676, 0.0043, 0.5921], ["O", 0.6435, 0.457, 0.3501], ["Si", 0.2992, 0.044, 0.1155], ["Si", 0.6715, 0.7278, 0.9081], ["Si", 0.4708, 0.1742, 0.0373], ["O", 0.0606, 0.4321, 0.946], ["O", 0.08, 0.9868, 0.5856], ["O", 0.5377, 0.8977, 0.4611], ["O", 0.0583, 0.2575, 0.0473], ["O", 0.2941, 0.8396, 0.5112], ["O", 0.214, 0.5444, 0.9671], ["Si", 0.3879, 0.4638, 0.246], ["O", 0.6731, 0.0005, 0.57], ["Si", 0.9968, 0.3692, 0.0286], ["P", 0.5963, 0.3635, 0.3203], ["O", 0.3309, 0.9543, 0.1979], ["O", 0.7044, 0.8449, 0.9298], ["O", 0.29, 0.1155, 0.8446], ["O", 0.9819, 0.4264, 0.1354], ["O", 0.9852, 0.8723, 0.7114], ["O", 0.1053, 0.5712, 0.1598], ["Si", 0.4382, 0.7391, 0.9924], ["P", 0.9957, 0.5425, 0.1803], ["O", 0.4103, 0.3146, 0.8112], ["Si", 0.4132, 0.8536, 0.1978], ["O", 0.3864, 0.6392, 0.0366], ["Si", 0.8494, 0.0912, 0.0703], ["O", 0.5908, 0.1079, 0.3811], ["O", 0.3583, 0.7612, 0.2534], ["O", 0.9629, 0.6523, 0.9116], ["O", 0.7044, 0.8079, 0.3813], ["Si", 0.3297, 0.8711, 0.811], ["O", 0.2134, 0.9343, 0.8269], ["O", 0.1847, 0.1064, 0.1324], ["O", 0.7516, 0.6966, 0.2302], ["Si", 0.3335, 0.5323, 0.0241], ["P", 0.8751, 0.9239, 0.7535], ["O", 0.3961, 0.12, 0.1156], ["O", 0.7987, 0.5141, 0.5806], ["P", 0.3278, 0.5858, 0.5162], ["O", 0.2766, 0.6627, 0.5977], ["O", 0.8231, 0.1753, 0.9768], ["O", 0.8807, 0.3542, 0.9664], ["O", 0.7807, 0.1331, 0.1667], ["O", 0.4387, 0.5695, 0.273], ["Si", 0.6959, 0.7738, 0.6846], ["P", 0.1619, 0.4637, 0.8932], ["O", 0.9776, 0.083, 0.0968], ["P", 0.2944, 0.2073, 0.464], ["P", 0.9788, 0.7304, 0.4638], ["P", 0.4513, 0.1193, 0.617], ["O", 0.3264, 0.8095, 0.7029], ["O", 0.5827, 0.1902, 0.0987], ["O", 0.6666, 0.2794, 0.2652], ["O", 0.3062, 0.4331, 0.3333], ["P", 0.5302, 0.189, 0.4324], ["O", 0.9059, 0.6007, 0.0929], ["O", 0.2888, 0.9925, 0.002], ["Si", 0.5734, 0.8221, 0.368], ["O", 0.7929, 0.8453, 0.7132], ["O", 0.14, 0.7983, 0.6318], ["O", 0.5205, 0.7148, 0.3857], ["O", 0.5307, 0.1821, 0.5587], ["O", 0.4444, 0.8227, 0.0827], ["P", 0.8903, 0.6672, 0.9959], ["O", 0.4036, 0.1896, 0.4034], ["O", 0.0884, 0.6971, 0.4412], ["O", 0.8111, 0.9809, 0.0368], ["O", 0.4065, 0.4606, 0.9449], ["O", 0.2339, 0.5093, 0.4959], ["O", 0.3355, 0.1587, 0.5776], ["O", 0.6953, 0.3136, 0.8881], ["Si", 0.0806, 0.136, 0.0547], ["O", 0.2888, 0.3249, 0.4878], ["O", 0.9198, 0.658, 0.5378], ["O", 0.765, 0.6266, 0.4176], ["O", 0.9688, 0.8377, 0.5236], ["O", 0.4868, 0.3725, 0.2518], ["O", 0.5571, 0.7084, 0.9533], ["O", 0.4901, 0.1064, 0.9338]]}, "run_times": ["r²SCAN and HSE06 on the channel's crystal in our DFT code (4 atoms): 11 s on 16 vCPUs (Intel Xeon).", "melt, quench and vibrations of the glass with PET-MAD, 6 runs (117 atoms): 1,514 to 3,008 s each on 4 vCPUs (AMD EPYC, Intel Xeon).", "r²SCAN relaxation of the glass in our DFT code, 6 runs (117 atoms): 183 to 1,057 s each on 16 vCPUs (AMD EPYC).", "levels of the glass in our DFT code, once with HSE06 and twice with dielectric-dependent PBE0, 6 runs (117 atoms): 254 to 480 s each on 16 vCPUs (AMD EPYC).", "melt and quench of the insulator on the channel with PET-MAD, 10 runs (294 atoms): 775 to 1,729 s each on 16 vCPUs (AMD EPYC, Intel Xeon).", "r²SCAN relaxation of the stack in our DFT code, 10 runs (384 atoms): 437 to 1,149 s each on 16 vCPUs (AMD EPYC, Intel Xeon)."]}